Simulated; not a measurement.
{"formula": "Lu3Al5O12", "space_group": "Ia-3d", "property": "electric field gradients and quadrupole couplings", "method": {"name": "r²SCAN", "program": "dft", "known_error": "In our tests on 74 crystals, 83 quadrupole couplings of various elements lay typically 10% from the measured ones, and within 25% four times in five, though small ones can be far off."}, "notes": ["The gradients are for atoms at rest. Vzz is the tensor's principal value of largest size. A coupling is the size of eQVzz/h, for the isotope's tabulated quadrupole moment Q (Stone, IAEA, INDC(NDS)-0833, 2021). A site's number counts its element's sites in the structure's order.", "Spin–orbit coupling is left out, which can move the gradients at and beside Lu. In our tests it moved some heavy elements' by next to nothing, and Bi's in Bi₂Se₃ by over half.", "The remaining notes are on the crystal's structure and ground state.", "The gap in r²SCAN is typically 20 to 30% too narrow, by our tests."], "caution": "Some of these results are doubtful; see the notes after them.", "values": {"sites": {"Lu": {"Vzz_1e21_V_per_m2": -14.2, "asymmetry": 0.59, "isotope": "175Lu", "quadrupole_coupling_size_MHz": 1202, "highest_NQR_line_MHz": 248}, "Al1": {"Vzz_1e21_V_per_m2": -0.27, "asymmetry": 0.0, "Vzz_axis": "along ⟨111⟩", "isotope": "27Al", "quadrupole_coupling_size_MHz": 0.951, "highest_NQR_line_MHz": 0.285}, "Al2": {"Vzz_1e21_V_per_m2": -1.51, "asymmetry": 0.0, "Vzz_axis": "along ⟨100⟩", "isotope": "27Al", "quadrupole_coupling_size_MHz": 5.34, "highest_NQR_line_MHz": 1.6}, "O": {"Vzz_1e21_V_per_m2": 2.11, "asymmetry": 0.97, "isotope": "17O", "quadrupole_coupling_size_MHz": 1.31, "highest_NQR_line_MHz": 0.347}}}, "structure": {"cell": {"a": 11.898}, "sites": [["Lu", "24c", 0.125, 0, 0.25], ["Al", "16a", 0, 0, 0], ["Al", "24d", 0.375, 0, 0.25], ["O", "96h", 0.0298, 0.0522, 0.6495]], "relaxed_in": "r²SCAN", "starting_structure": "a calculated one from the Materials Project"}, "ground_state": {"method": "r²SCAN", "program": "dft", "energy_above_hull_meV_per_atom": 0, "magnetic_order": "none"}, "notes_on_the_results": {"notes": ["By Löwdin's projections, Al1's p orbital along the axis of Vzz holds 0.44 electrons, and the two across it 0.42 each on average; Al2's p orbital along the axis of Vzz holds 0.44 electrons, and the two across it 0.39 each on average. These counts move charge from anions to cations, so they compare only between sites with like neighbours, and to about 0.03 electron. In our tests an imbalance of under 0.2 electron followed the gradient poorly.", "Where the asymmetry is near 1, Vzz's sign and axis say little."]}, "run_times": {"this_property": ["r²SCAN single point with electric field gradients (80 atoms, 4×4×4 k-mesh): 22 s on 16 vCPUs (Intel Xeon).", "r²SCAN single point (80 atoms, 4×4×4 k-mesh): 28 s on 16 vCPUs (AMD EPYC).", "Together these used 13 vCPU-minutes."]}}